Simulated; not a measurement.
{"formula": "Ca3Ga", "space_group": "P4_2/n", "property": "Bader charges", "method": {"name": "r²SCAN, with Bader's analysis of the density", "program": "our DFT code", "known_error": "In our tests on over 100 crystals, our DFT code's and VASP's mean charges of an element differed by 0.01 e in the median, and by about 0.3 e at most, in perchlorates, where our DFT code's match a calculation with all the electrons."}, "notes": ["Sites are numbered by element in the order of the structure's list, and are given only where an element's atoms differ by 0.05 e or more.", "A Bader charge is not an oxidation state: in a salt it's usually smaller, and in an alloy it also counts how the atoms share the space.", "Our own script averages the atoms' charges, and gives any maximum of the density on a bond between two like atoms of a non-metal or metalloid to those atoms.", "Electrons between the atoms, as in an electride, count as an atom's unless the density has a maximum there."], "caution": "The crystal's structure or ground state is in some doubt; see the notes after the results.", "structure": {"origin_choice": 2, "cell": {"a": 12.828, "c": 6.406}, "sites": [["Ca", "8g", 0.0264, 0.5822, 0.2242], ["Ca", "8g", 0.1179, 0.208, 0.0235], ["Ca", "8g", 0.1323, 0.6654, 0.7176], ["Ga", "8g", 0.038, 0.2013, 0.5298]], "relaxed_in": "r²SCAN", "starting_structure": "a calculated one from the Alexandria database"}, "values": {"mean_charges_e": {"Ca": 1.05, "Ga": -3.15}, "charges_of_unlike_sites_e": {"Ca1": 1.0, "Ca2": 1.22, "Ca3": 0.93}, "mean_basin_volumes_Å3": {"Ca": 22.1, "Ga": 65.5}}, "ground_state": {"method": "r²SCAN", "program": "our DFT code", "energy_above_hull_meV_per_atom": 46, "magnetic_order": "ferromagnetic", "kind_of_order_is_decided_in_this_method": false}, "notes_on_the_results": {"notes": ["The remaining notes are on the crystal's structure and ground state.", "The magnetic order is undecided, since the lowest states are too close to rank with confidence. DFT often gives a metal weak moments that the real one lacks, so this one's may not be real."]}, "run_times": {"this_property": ["Our DFT code, r²SCAN single point with Bader charges, 2 runs (32 atoms, 80 k-points, spin-polarised): 3.2 to 9.2 min each on 16 vCPUs (Intel Xeon)."]}}